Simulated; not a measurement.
{"formula": "EuRh(PO4)2", "space_group": "C2/m", "property": "band gap", "method": {"name": "HSE06, without phonons or spin–orbit coupling", "program": "dft", "known_error": "We have no test on trivalent europium, whose empty 4f level may set the gap, and in our tests on three chalcogenides of divalent europium, whose gaps start from 4f levels, HSE06 was 1 to 1.5 eV narrower than the measured gap."}, "notes": ["The least direct gap is taken within one spin.", "Whether the gap is direct is judged in the zone of the magnetic cell, which is twice as large as the crystal's primitive cell and folds its bands.", "HSE06 with spin–orbit coupling isn't set up here for magnets.", "Spin–orbit coupling, which is left out, splits a partly filled f shell, and may change this gap markedly.", "The remaining notes are on the crystal's structure and ground state.", "r²SCAN can make the volume of a compound of divalent Eu 5% too small. It also binds trivalent Eu too weakly, by about 0.6 eV for each Eu atom beyond its usual error, in our test against measurement.", "r²SCAN can choose the wrong magnetic order in a metal."], "caution": "Some of these results are doubtful; see the notes after them.", "values": {"band_gap_eV": 0.42, "gap_type": "indirect", "least_direct_gap_eV": 0.57, "band_gap_with_spin_orbit_eV": null}, "structure": {"cell": {"a": 7.896, "b": 5.232, "c": 7.1, "beta": 93.29}, "sites": [["Eu", "2a", 0, 0, 0], ["Rh", "2c", 0, 0, 0.5], ["P", "4i", 0.3676, 0, 0.7179], ["O", "4i", 0.2486, 0, 0.5426], ["O", "4i", 0.2938, 0, 0.9113], ["O", "8j", 0.0181, 0.2562, 0.2872]], "relaxed_in": "r²SCAN", "starting_structure": "a calculated one, made by putting other elements into a structure from the Materials Project or the Crystallography Open Database and relaxing it with the learned potential PET-OMat"}, "ground_state": {"method": "r²SCAN", "program": "dft", "energy_above_hull_meV_per_atom": 13, "band_gap_eV": 0.0, "magnetic_order": "ferrimagnetic", "kind_of_order_is_decided_in_this_method": false}, "notes_on_the_results": {"notes": ["Both edges belong to the majority spin.", "HSE06 can hold up moments and open a false gap in a compound of a 4d or 5d metal that is really a metal, as many ruthenates and molybdates are.", "The remaining notes are on the crystal's structure and ground state.", "Another structure of this formula, one built by analogy with a form of SrTiP₂O₈, in space group C2/c, lies 9 meV per atom below the crystal.", "Its Eu has a moment of about 6 μB, which marks it as trivalent, or nearly so. The real trivalent ion has no moment in its ground state, since its orbital moment, which is left out here, cancels its spin. r²SCAN also puts its one empty majority-spin 4f level at or just above the Fermi level, which closes any real gap or makes it far too narrow.", "The magnetic order is undecided, since the lowest states are too close to rank with confidence.", "The ground state's Fermi level lies about 0.3 eV below a gap of about 1.7 eV, with 2 holes between them for every 24 atoms. r²SCAN puts europium's filled 4f states too high, which often closes a gap, and then makes its magnetic order unreliable. In that functional the crystal's electrons nearly fill whole bands, so the real one may well be a semiconductor."]}, "run_times": {"this_property": ["HSE06 single point with band energies, 3 runs (24 atoms, 50 k-points, spin-polarised): from 1.7 min to 3.1 min (both of those: bands at 7 k-points) on 16 vCPUs (Intel Xeon), summing to 7.7 min.", "PBEsol+U single point, 2 runs (24 atoms, 9 k-points, spin-polarised): 15 to 32 s each on 4 vCPUs (Intel Xeon).", "PBEsol+U search for the lowest filling of the orbitals (24 atoms, 9 k-points, spin-polarised, light settings): 6.1 min on 4 vCPUs (Intel Xeon).", "Together these used 2.5 vCPU-hours."]}}